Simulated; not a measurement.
{"formula": "MgMn3TiO8", "space_group": "Cm", "property": "relaxed structure and formation energy", "method": {"name": "r²SCAN+U (U = 1.7 eV on Mn and 1.4 eV on Ti)", "program": "dft", "known_error": "On oxides and halides with a U in our tests, it missed measured formation enthalpies by 0.03 eV per atom and volumes by 1% on average. Its competing phases and elements may have used any of our builds. Put on one zero, their energies agreed within 0.13 meV per atom in nine of ten, but about one magnetic run in fifty ended in another state."}, "notes": ["A learned potential took the relaxation's first steps, and DFT finished it. No distortion of lower symmetry was looked for, except any that an order of spins or orbitals brings, so the crystal may be unstable against one.", "The hull is built from a list of measured and predicted phases of these elements, in the same method. Most of those were relaxed by a learned potential and then loosely by DFT, which in a few left the potential's cell as it was.", "The energies of the metals with a U, and of O₂, F₂ and Cl₂, each have a shift that is fitted to measured formation enthalpies.", "A label such as Mn1 counts that element's sites, in the structure's order.", "The formation energy is relative to hcp Mg, Mn's fitted energy, Ti's fitted energy and O₂'s fitted energy.", "The relaxed crystal is itself among the listed phases, one from the Materials Project.", "Its gap is called direct or indirect in the zone of the magnetic cell, which is twice as large as the crystal's primitive cell and folds its bands.", "In our tests on oxides, the gap in r²SCAN with a U missed measured ones by 0.5 eV on average, and was about as often too wide as too narrow.", "r²SCAN+U can choose the wrong magnetic order, or give one to a crystal that really has none."], "caution": "Some of these results are doubtful; see the notes after them.", "structure": {"cell": {"a": 10.506, "b": 5.764, "c": 5.779, "beta": 122.88}, "sites": [["Mg", "2a", 0, 0, 0], ["Mn", "2a", 0.366, 0, 0.6158], ["Mn", "4b", 0.1149, 0.2548, 0.618], ["Ti", "2a", 0.3658, 0, 0.1318], ["O", "2a", 0.1336, 0, 0.8582], ["O", "2a", 0.1399, 0, 0.4154], ["O", "2a", 0.5802, 0, 0.8067], ["O", "2a", 0.5901, 0, 0.377], ["O", "4b", 0.3641, 0.2175, 0.374], ["O", "4b", 0.3656, 0.2255, 0.8669]], "relaxed_in": "r²SCAN+U (U = 1.7 eV on Mn and 1.4 eV on Ti)", "before_relaxation": {"source": "a calculated one from the Materials Project", "space_group": "Cm", "cell": {"a": 10.655, "b": 5.871, "c": 5.854, "beta": 123.22}, "sites": [["Mg", "2a", 0, 0, 0], ["Mn", "2a", 0.3674, 0, 0.6195], ["Mn", "4b", 0.1166, 0.2542, 0.6212], ["Ti", "2a", 0.368, 0, 0.1369], ["O", "2a", 0.1343, 0, 0.8606], ["O", "2a", 0.1402, 0, 0.4156], ["O", "2a", 0.5829, 0, 0.8123], ["O", "2a", 0.5919, 0, 0.3797], ["O", "4b", 0.366, 0.2167, 0.3738], ["O", "4b", 0.3667, 0.2249, 0.87]]}}, "values": {"formation_energy_eV_per_atom": -2.365, "energy_above_hull_meV_per_atom": 92, "band_gap_eV": 1.33, "gap_is_direct": false, "least_direct_gap_eV": 1.41, "density_g_per_cm3": 4.12, "volume_Å3_per_atom": 11.3, "magnetic_order": "antiferromagnetic", "kind_of_order_is_decided_in_this_method": true, "net_moment_μB_per_formula_unit": 0.0, "dimensions_of_bonding": 3, "is_polar": true, "nearest_neighbours_Å": {"Mn–O": 1.87, "Ti–O": 1.89, "Mg–O": 1.97}, "neighbours": {"Mg": "4 O (1 at 1.97, 2 at 1.98 and 1 at 2.02 Å) [MgO₄ tetrahedron]", "Mn1": "6 O at 1.87 to 2.00 Å [MnO₆ octahedron, angles 84 to 96°]", "Mn2": "6 O at 1.90 to 2.22 Å [MnO₆ octahedron, uneven bonds, angles 78 to 102°]", "Ti": "6 O at 1.89 to 2.06 Å [TiO₆ octahedron, angles 81 to 98°]", "O1": "2 Mn at 1.96 Å, 1 Mg at 1.97 Å and 1 Ti at 2.06 Å", "O2": "3 Mn (2 at 1.98 and 1 at 2.00 Å) and 1 Mg at 2.02 Å", "O3": "3 Mn (1 at 1.89 and 2 at 1.94 Å)", "O4": "2 Mn at 1.90 Å and 1 Ti at 1.98 Å", "O5": "2 Mn at 1.87 and 2.22 Å and 1 Ti at 1.89 Å", "O6": "2 Mn at 1.95 and 2.22 Å, 1 Mg at 1.98 Å and 1 Ti at 2.01 Å"}, "shortest_distances_of_other_pairs_Å": {"Mn–Ti": 2.8, "Mn–Mn": 2.83, "Mg–Mn": 3.37, "Mg–Ti": 3.47}, "lowest_mixture_of_other_formulas": [{"formula": "Mn2O3", "space_group": "Pbca", "share_of_atoms": 0.385, "formation_energy_eV_per_atom": -2.018, "structure_is_from": "the Materials Project"}, {"formula": "Mg2Mn3O8", "space_group": "R-3m", "share_of_atoms": 0.333, "formation_energy_eV_per_atom": -2.27, "structure_is_by_analogy": true}, {"formula": "MgTi2O5", "space_group": "Cmcm", "share_of_atoms": 0.205, "formation_energy_eV_per_atom": -3.271, "structure_is_from": "the Materials Project"}, {"formula": "TiO2", "space_group": "I4_1/amd", "share_of_atoms": 0.077, "formation_energy_eV_per_atom": -3.301, "structure_is_from": "the Materials Project"}], "energy_above_that_mixture_meV_per_atom": 92}, "notes_on_the_results": {"notes": ["Through its 4 O, Mg shares corners with 9 Mn and 3 Ti. Through its 6 O, each Mn shares edges with 4 Mn and 2 Ti, and corners with 3 Mg. Through its 6 O, Ti shares edges with 6 Mn, and corners with 3 Mg.", "The TiO₂ in the mixture lies 8 meV per atom below its usual form, which is in space group P4_2/mnm (COD 9001681).", "Another structure of this formula, one from the Materials Project in space group P1, lies 2 meV per atom above the crystal, which counts as a tie, and has nearly the same volume.", "In rougher runs, whose k-points may differ, another magnetic order lies level with the one that is given, and has a gap in r²SCAN+U that is about 0.4 eV narrower.", "In its magnetic order, a distortion shifts atoms by up to 0.02 Å, which is averaged out in the structure that is given. Before that averaging, half of Mn2 has 6 O at 1.90 to 2.24 Å and half has 6 O at 1.90 to 2.24 Å.", "Occupations of the d shells' natural orbitals, out of 1 for each spin, with U = 1.7 eV on Mn and 1.4 eV on Ti: Mn1, majority 0.99 × 3, 0.51, 0.49 and minority 0.34, 0.31, 0.13, 0.12, 0.10; Mn2, majority 1.00, 0.99 × 2, 0.98, 0.46 and minority 0.25, 0.16, 0.09, 0.07, 0.05; Ti, 0.32, 0.29, 0.18, 0.16, 0.15 in both spins.", "The electrons with a U may settle in several states, and this is the lowest that a search found in this cell."]}, "run_times": {"relaxation_and_ground_state": ["The learned potential PET-OMat, first guess at the structure, which DFT may not use (13 atoms): 9 s on 4 vCPUs (AMD EPYC).", "r²SCAN+U single point, 5 runs (13 atoms, spin-polarised): from 14 s to 19 s (both of those: 5×5×5 k-mesh, light settings) on 4 vCPUs (AMD EPYC), summing to 87 s.", "r²SCAN+U single point, 18 runs (spin-polarised): from 10 s (26 atoms, 24 k-points, light settings) to 66 s (26 atoms, 147 k-points) on 16 vCPUs, summing to 6.7 min.", "r²SCAN+U search for the lowest filling of the orbitals, 2 runs (spin-polarised, light settings): 31 s (13 atoms, 16 k-points) and 35 s (26 atoms, 12 k-points) on 4 vCPUs (AMD EPYC).", "r²SCAN+U relaxation, 4 runs (spin-polarised): from 18 s (13 atoms, 5×5×5 k-mesh, 2 steps) to 46 s (26 atoms, 32 k-points, 7 steps) on 16 vCPUs (AMD EPYC), summing to 1.9 min.", "r²SCAN+U single point with band energies, 3 runs (26 atoms, 147 k-points, spin-polarised): from 57 s (bands at 30 k-points) to 1.9 min (bands at 146 k-points) on 16 vCPUs (AMD EPYC), summing to 4.2 min.", "Together these used 3.6 vCPU-hours."]}}